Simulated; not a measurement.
{"material": "amorphous Zr₀.₈Hf₀.₂O₂ on 4H-SiC", "family": "amorphous insulators on GaN and silicon carbide", "design": {"channel": "4H-SiC", "host": "Zr", "guest": "Hf", "share": 0.2, "nitrogen": 0}, "what": "one periodic stack of amorphous Zr₀.₈Hf₀.₂O₂ and 4H-SiC(0001), with two interfaces", "formula": "Hf6Zr24C120H24O72Si120", "method": "Quenched from the melt with the learned potential PET-MAD, and partly relaxed in r²SCAN with the channel's inner planes held. The barriers use this stack's line-up, HSE06 edges for the channel, and dielectric-dependent PBE0 edges for the vibrating glass. The channel is two mirrored halves, whose backs are capped with hydrogen and face each other across a gap.", "check_against_measurements": {"summary": "Barriers for holes were compared with 18 photoemission values from three groups, mostly of simple oxides on GaN. A change of insulator within one group's values was 0.63 eV off, against 1.03 eV for predicting no change, but among the metal oxides alone it was hardly better than predicting no change. Barriers for electrons failed the same check (1.6 eV off, no better than no change), and oxynitrides, the interface's own dipole and the other properties are unchecked.", "properties": {"barrier for holes": {"bar": "missed, with an error in a change of 0.63 eV, where 0.5 was allowed and predicting no change gives 1.03", "least_change_taken_as_resolved": "0.65 eV"}}, "failed": {"barrier for electrons": "an error in a change of 1.63 eV, against a bar of 0.50 and 1.60 for predicting no change"}}, "known_limit": "Against 12 measured cases on GaN and SiC, ten of this method's conduction edges were within about 0.8 eV, as often high as low. MgO's was about 3 eV too low, and that of an oxide of Al and Ti 1.5 eV too high. So a change in the barrier for electrons between insulators was no better than predicting none.", "caveats": ["By our own rule, a cell is partly crystallised if its cations' strongest Bragg peak is over half a perfect crystal's. Glassy ones have 0.15 to 0.4 of it, and some lie between.", "The hybrid's gaps of these glasses can miss those of real films by about 2 eV either way. Silica's is 9.9 eV against a measured 8.9 (Afanas'ev and Stesmans, 2000), and MgO's barriers on GaN are 2.3 eV for holes and 0.1 for electrons, against a measured 1.2 and 2.8 (Supardan and colleagues, 2019)."], "quench_ps": 13.8, "partly_crystallised": false, "strongest_bragg_peak_of_the_cations": 0.304, "barriers_ev": {"electrons": 0.454, "holes": 1.936}, "r2scan_gap_at_one_k_point_ev": 2.238, "largest_force_left_ev_angstrom": 0.104, "structure_from_learned_potential": {"lattice_angstrom": [[9.228, 5.328, 0.0], [-9.228, 5.328, 0.0], [0.0, 0.0, 43.746]], "sites_fractional": [["Si", 0.9956, 0.5007, 0.6267], ["Si", 0.1683, 0.8363, 0.6276], ["Si", 0.0001, 0.0019, 0.627], ["Si", 0.163, 0.3371, 0.6265], ["Si", 0.332, 0.6668, 0.6287], ["Si", 0.3349, 0.1689, 0.6263], ["Si", 0.4992, 0.5027, 0.6267], ["Si", 0.6669, 0.8366, 0.6269], ["Si", 0.4993, 0.0026, 0.6267], ["Si", 0.6663, 0.3349, 0.6265], ["Si", 0.8311, 0.6696, 0.6269], ["Si", 0.8311, 0.1661, 0.6253], ["C", 0.1658, 0.6677, 0.6135], ["C", 0.3338, 0.0026, 0.6122], ["C", 0.1676, 0.1703, 0.6128], ["C", 0.3316, 0.5014, 0.6127], ["C", 0.4986, 0.8346, 0.6132], ["C", 0.4996, 0.3356, 0.6122], ["C", 0.6646, 0.6694, 0.6122], ["C", 0.8334, 0.0007, 0.6119], ["C", 0.6656, 0.1676, 0.6119], ["C", 0.8313, 0.5025, 0.6123], ["C", 0.0009, 0.8353, 0.6129], ["C", 0.9972, 0.3341, 0.6118], ["Si", 0.1666, 0.6669, 0.5697], ["Si", 0.3334, 0.0004, 0.569], ["Si", 0.167, 0.1674, 0.5692], ["Si", 0.333, 0.5003, 0.5693], ["Si", 0.4995, 0.8332, 0.5695], ["Si", 0.4998, 0.3338, 0.569], ["Si", 0.6661, 0.6672, 0.5691], ["Si", 0.8333, 0.9998, 0.5689], ["Si", 0.6663, 0.1667, 0.5688], ["Si", 0.833, 0.5006, 0.5691], ["Si", 0.0002, 0.8336, 0.5694], ["Si", 0.9996, 0.3335, 0.5688], ["C", 0.1667, 0.5, 0.5546], ["C", 0.3333, 0.8333, 0.5546], ["C", 0.1667, 1.0, 0.5546], ["C", 0.3333, 0.3333, 0.5546], ["C", 0.5, 0.6667, 0.5546], ["C", 0.5, 0.1667, 0.5546], ["C", 0.6667, 0.5, 0.5546], ["C", 0.8333, 0.8333, 0.5546], ["C", 0.6667, 1.0, 0.5546], ["C", 0.8333, 0.3333, 0.5546], ["C", 0.0, 0.6667, 0.5546], ["C", 0.0, 0.1667, 0.5546], ["Si", 0.1667, 0.5, 0.5113], ["Si", 0.3333, 0.8333, 0.5113], ["Si", 0.1667, 1.0, 0.5113], ["Si", 0.3333, 0.3333, 0.5113], ["Si", 0.5, 0.6667, 0.5113], ["Si", 0.5, 0.1667, 0.5113], ["Si", 0.6667, 0.5, 0.5113], ["Si", 0.8333, 0.8333, 0.5113], ["Si", 0.6667, 1.0, 0.5113], ["Si", 0.8333, 0.3333, 0.5113], ["Si", 0.0, 0.6667, 0.5113], ["Si", 0.0, 0.1667, 0.5113], ["C", 0.1667, 0.6667, 0.4969], ["C", 0.3333, 0.0, 0.4969], ["C", 0.1667, 0.1667, 0.4969], ["C", 0.3333, 0.5, 0.4969], ["C", 0.5, 0.8333, 0.4969], ["C", 0.5, 0.3333, 0.4969], ["C", 0.6667, 0.6667, 0.4969], ["C", 0.8333, 0.0, 0.4969], ["C", 0.6667, 0.1667, 0.4969], ["C", 0.8333, 0.5, 0.4969], ["C", 0.0, 0.8333, 0.4969], ["C", 0.0, 0.3333, 0.4969], ["Si", 0.1667, 0.6667, 0.4538], ["Si", 0.3333, 0.0, 0.4538], ["Si", 0.1667, 0.1667, 0.4538], ["Si", 0.3333, 0.5, 0.4538], ["Si", 0.5, 0.8333, 0.4538], ["Si", 0.5, 0.3333, 0.4538], ["Si", 0.6667, 0.6667, 0.4538], ["Si", 0.8333, 0.0, 0.4538], ["Si", 0.6667, 0.1667, 0.4538], ["Si", 0.8333, 0.5, 0.4538], ["Si", 0.0, 0.8333, 0.4538], ["Si", 0.0, 0.3333, 0.4538], ["C", 1.0, 0.5, 0.4395], ["C", 0.1667, 0.8333, 0.4395], ["C", 0.0, 0.0, 0.4395], ["C", 0.1667, 0.3333, 0.4395], ["C", 0.3333, 0.6667, 0.4395], ["C", 0.3333, 0.1667, 0.4395], ["C", 0.5, 0.5, 0.4395], ["C", 0.6667, 0.8333, 0.4395], ["C", 0.5, 1.0, 0.4395], ["C", 0.6667, 0.3333, 0.4395], ["C", 0.8333, 0.6667, 0.4395], ["C", 0.8333, 0.1667, 0.4395], ["Si", 1.0, 0.5, 0.3962], ["Si", 0.1667, 0.8333, 0.3962], ["Si", 0.0, 0.0, 0.3962], ["Si", 0.1667, 0.3333, 0.3962], ["Si", 0.3333, 0.6667, 0.3962], ["Si", 0.3333, 0.1667, 0.3962], ["Si", 0.5, 0.5, 0.3962], ["Si", 0.6667, 0.8333, 0.3962], ["Si", 0.5, 1.0, 0.3962], ["Si", 0.6667, 0.3333, 0.3962], ["Si", 0.8333, 0.6667, 0.3962], ["Si", 0.8333, 0.1667, 0.3962], ["C", 0.1667, 0.6667, 0.3818], ["C", 0.3333, 0.0, 0.3818], ["C", 0.1667, 0.1667, 0.3818], ["C", 0.3333, 0.5, 0.3818], ["C", 0.5, 0.8333, 0.3818], ["C", 0.5, 0.3333, 0.3818], ["C", 0.6667, 0.6667, 0.3818], ["C", 0.8333, 0.0, 0.3818], ["C", 0.6667, 0.1667, 0.3818], ["C", 0.8333, 0.5, 0.3818], ["C", 0.0, 0.8333, 0.3818], ["C", 0.0, 0.3333, 0.3818], ["H", 0.1667, 0.6667, 0.3573], ["H", 0.3333, 0.0, 0.3573], ["H", 0.1667, 0.1667, 0.3573], ["H", 0.3333, 0.5, 0.3573], ["H", 0.5, 0.8333, 0.3573], ["H", 0.5, 0.3333, 0.3573], ["H", 0.6667, 0.6667, 0.3573], ["H", 0.8333, 0.0, 0.3573], ["H", 0.6667, 0.1667, 0.3573], ["H", 0.8333, 0.5, 0.3573], ["H", 0.0, 0.8333, 0.3573], ["H", 0.0, 0.3333, 0.3573], ["Si", 0.9973, 0.4997, 0.9996], ["Si", 0.17, 0.8363, 0.0018], ["Si", 0.0022, 0.0034, 0.0003], ["Si", 0.1672, 0.3365, 0.0006], ["Si", 0.335, 0.6679, 0.0003], ["Si", 0.3307, 0.1643, 0.0033], ["Si", 0.4985, 0.4981, 0.9993], ["Si", 0.6688, 0.8362, 0.9987], ["Si", 0.5008, 0.9991, 0.9997], ["Si", 0.6643, 0.332, 0.0007], ["Si", 0.8369, 0.6696, 0.9988], ["Si", 0.8339, 0.1687, 0.9998], ["C", 0.1666, 0.6662, 0.014], ["C", 0.3364, 0.9998, 0.0156], ["C", 0.1652, 0.169, 0.0153], ["C", 0.3346, 0.5017, 0.0143], ["C", 0.5014, 0.8335, 0.0142], ["C", 0.4994, 0.334, 0.0149], ["C", 0.6672, 0.6671, 0.0124], ["C", 0.8348, 0.002, 0.0139], ["C", 0.6665, 0.166, 0.0142], ["C", 0.8318, 0.501, 0.0141], ["C", 0.0017, 0.8361, 0.0144], ["C", 0.9995, 0.3344, 0.0142], ["Si", 0.1666, 0.6662, 0.0575], ["Si", 0.3343, 0.9997, 0.0582], ["Si", 0.1658, 0.167, 0.0581], ["Si", 0.3337, 0.5005, 0.0576], ["Si", 0.5004, 0.8334, 0.0574], ["Si", 0.5004, 0.3341, 0.0579], ["Si", 0.6667, 0.6667, 0.0567], ["Si", 0.8335, 0.0004, 0.0573], ["Si", 0.6666, 0.1663, 0.0575], ["Si", 0.833, 0.5004, 0.0573], ["Si", 1.0, 0.8338, 0.0576], ["Si", 0.9996, 0.3334, 0.0575], ["C", 0.1667, 0.5, 0.0718], ["C", 0.3333, 0.8333, 0.0718], ["C", 0.1667, 1.0, 0.0718], ["C", 0.3333, 0.3333, 0.0718], ["C", 0.5, 0.6667, 0.0718], ["C", 0.5, 0.1667, 0.0718], ["C", 0.6667, 0.5, 0.0718], ["C", 0.8333, 0.8333, 0.0718], ["C", 0.6667, 1.0, 0.0718], ["C", 0.8333, 0.3333, 0.0718], ["C", 0.0, 0.6667, 0.0718], ["C", 0.0, 0.1667, 0.0718], ["Si", 0.1667, 0.5, 0.1151], ["Si", 0.3333, 0.8333, 0.1151], ["Si", 0.1667, 1.0, 0.1151], ["Si", 0.3333, 0.3333, 0.1151], ["Si", 0.5, 0.6667, 0.1151], ["Si", 0.5, 0.1667, 0.1151], ["Si", 0.6667, 0.5, 0.1151], ["Si", 0.8333, 0.8333, 0.1151], ["Si", 0.6667, 1.0, 0.1151], ["Si", 0.8333, 0.3333, 0.1151], ["Si", 0.0, 0.6667, 0.1151], ["Si", 0.0, 0.1667, 0.1151], ["C", 0.1667, 0.6667, 0.1295], ["C", 0.3333, 0.0, 0.1295], ["C", 0.1667, 0.1667, 0.1295], ["C", 0.3333, 0.5, 0.1295], ["C", 0.5, 0.8333, 0.1295], ["C", 0.5, 0.3333, 0.1295], ["C", 0.6667, 0.6667, 0.1295], ["C", 0.8333, 0.0, 0.1295], ["C", 0.6667, 0.1667, 0.1295], ["C", 0.8333, 0.5, 0.1295], ["C", 0.0, 0.8333, 0.1295], ["C", 0.0, 0.3333, 0.1295], ["Si", 0.1667, 0.6667, 0.1727], ["Si", 0.3333, 0.0, 0.1727], ["Si", 0.1667, 0.1667, 0.1727], ["Si", 0.3333, 0.5, 0.1727], ["Si", 0.5, 0.8333, 0.1727], ["Si", 0.5, 0.3333, 0.1727], ["Si", 0.6667, 0.6667, 0.1727], ["Si", 0.8333, 0.0, 0.1727], ["Si", 0.6667, 0.1667, 0.1727], ["Si", 0.8333, 0.5, 0.1727], ["Si", 0.0, 0.8333, 0.1727], ["Si", 0.0, 0.3333, 0.1727], ["C", 1.0, 0.5, 0.1869], ["C", 0.1667, 0.8333, 0.1869], ["C", 0.0, 0.0, 0.1869], ["C", 0.1667, 0.3333, 0.1869], ["C", 0.3333, 0.6667, 0.1869], ["C", 0.3333, 0.1667, 0.1869], ["C", 0.5, 0.5, 0.1869], ["C", 0.6667, 0.8333, 0.1869], ["C", 0.5, 1.0, 0.1869], ["C", 0.6667, 0.3333, 0.1869], ["C", 0.8333, 0.6667, 0.1869], ["C", 0.8333, 0.1667, 0.1869], ["Si", 1.0, 0.5, 0.2302], ["Si", 0.1667, 0.8333, 0.2302], ["Si", 0.0, 0.0, 0.2302], ["Si", 0.1667, 0.3333, 0.2302], ["Si", 0.3333, 0.6667, 0.2302], ["Si", 0.3333, 0.1667, 0.2302], ["Si", 0.5, 0.5, 0.2302], ["Si", 0.6667, 0.8333, 0.2302], ["Si", 0.5, 1.0, 0.2302], ["Si", 0.6667, 0.3333, 0.2302], ["Si", 0.8333, 0.6667, 0.2302], ["Si", 0.8333, 0.1667, 0.2302], ["C", 0.1667, 0.6667, 0.2446], ["C", 0.3333, 0.0, 0.2446], ["C", 0.1667, 0.1667, 0.2446], ["C", 0.3333, 0.5, 0.2446], ["C", 0.5, 0.8333, 0.2446], ["C", 0.5, 0.3333, 0.2446], ["C", 0.6667, 0.6667, 0.2446], ["C", 0.8333, 0.0, 0.2446], ["C", 0.6667, 0.1667, 0.2446], ["C", 0.8333, 0.5, 0.2446], ["C", 0.0, 0.8333, 0.2446], ["C", 0.0, 0.3333, 0.2446], ["H", 0.1667, 0.6667, 0.2691], ["H", 0.3333, 0.0, 0.2691], ["H", 0.1667, 0.1667, 0.2691], ["H", 0.3333, 0.5, 0.2691], ["H", 0.5, 0.8333, 0.2691], ["H", 0.5, 0.3333, 0.2691], ["H", 0.6667, 0.6667, 0.2691], ["H", 0.8333, 0.0, 0.2691], ["H", 0.6667, 0.1667, 0.2691], ["H", 0.8333, 0.5, 0.2691], ["H", 0.0, 0.8333, 0.2691], ["H", 0.0, 0.3333, 0.2691], ["O", 0.7299, 0.2133, 0.8471], ["O", 0.4166, 0.1001, 0.9094], ["Zr", 0.4671, 0.7332, 0.8648], ["Zr", 0.3252, 0.9704, 0.6977], ["O", 0.7734, 0.9345, 0.7219], ["Zr", 0.9033, 0.2321, 0.8702], ["O", 0.17, 0.3429, 0.963], ["O", 0.592, 0.1826, 0.7875], ["O", 0.8966, 0.7642, 0.7294], ["O", 0.3398, 0.2872, 0.8008], ["O", 0.543, 0.6759, 0.715], ["O", 0.0671, 0.312, 0.7835], ["O", 0.4857, 0.9343, 0.7217], ["O", 0.8226, 0.16, 0.6633], ["Zr", 0.7384, 0.7334, 0.6988], ["O", 0.9804, 0.4908, 0.9627], ["O", 0.6762, 0.8523, 0.6649], ["O", 0.6789, 0.5189, 0.7181], ["O", 0.8219, 0.6787, 0.6636], ["O", 0.8668, 0.0478, 0.9057], ["Zr", 0.0815, 0.8836, 0.7546], ["Hf", 0.3579, 0.5232, 0.9296], ["O", 0.718, 0.1878, 0.9051], ["Zr", 0.1085, 0.5036, 0.7654], ["Zr", 0.8293, 0.379, 0.9305], ["O", 0.4731, 0.1892, 0.7236], ["O", 0.5106, 0.8762, 0.9071], ["O", 0.8697, 0.775, 0.8977], ["Zr", 0.0983, 0.6204, 0.8749], ["O", 0.126, 0.4847, 0.7185], ["Zr", 0.0654, 0.1844, 0.9286], ["O", 0.3204, 0.1534, 0.9667], ["O", 0.7859, 0.0582, 0.7896], ["O", 0.4996, 0.9859, 0.9618], ["O", 0.6565, 0.3291, 0.6637], ["Zr", 0.3451, 0.5478, 0.7028], ["Zr", 0.6289, 0.0442, 0.8151], ["O", 0.3357, 0.6587, 0.6659], ["O", 0.6761, 0.8546, 0.9617], ["O", 0.4197, 0.5718, 0.8352], ["Zr", 0.8045, 0.5757, 0.7583], ["O", 0.1481, 0.7853, 0.91], ["Zr", 0.5272, 0.4784, 0.8218], ["Hf", 0.3643, 0.8134, 0.7584], ["O", 0.7875, 0.1879, 0.7213], ["O", 0.1833, 0.0316, 0.7176], ["Zr", 0.962, 0.3356, 0.6938], ["O", 0.0323, 0.4297, 0.8545], ["Zr", 0.4537, 0.2157, 0.7694], ["O", 0.9115, 0.4722, 0.7558], ["O", 0.0617, 0.772, 0.852], ["O", 0.0056, 0.3274, 0.9117], ["Zr", 0.331, 0.8287, 0.9316], ["Zr", 0.0041, 0.9352, 0.8644], ["Zr", 0.7052, 0.5751, 0.8852], ["O", 0.6353, 0.3842, 0.9099], ["Zr", 0.5304, 0.3584, 0.6934], ["O", 0.5414, 0.3646, 0.8567], ["Hf", 0.162, 0.17, 0.6909], ["O", 0.1792, 0.6989, 0.7878], ["O", 0.1802, 0.845, 0.9643], ["O", 0.7117, 0.6381, 0.8434], ["O", 0.3383, 0.1691, 0.6651], ["O", 0.1493, 0.3375, 0.6648], ["O", 0.8936, 0.5302, 0.897], ["O", 0.4458, 0.8779, 0.7995], ["O", 0.5028, 0.0067, 0.6649], ["O", 0.3399, 0.3545, 0.7112], ["Hf", 0.8858, 0.0993, 0.7503], ["O", 0.9969, 0.1254, 0.8478], ["O", 0.529, 0.6076, 0.8997], ["O", 0.0121, 0.0099, 0.9619], ["O", 0.2727, 0.6243, 0.9043], ["O", 0.2088, 0.814, 0.7306], ["O", 0.3384, 0.6692, 0.9619], ["O", 0.6538, 0.324, 0.9631], ["O", 0.0352, 0.0456, 0.7708], ["O", 0.9797, 0.4817, 0.6636], ["O", 0.2904, 0.3182, 0.915], ["O", 0.6086, 0.4547, 0.7807], ["Zr", 0.1239, 0.1777, 0.8065], ["Zr", 0.5557, 0.1931, 0.8731], ["O", 0.831, 0.1705, 0.9617], ["O", 0.1908, 0.8531, 0.6646], ["O", 0.1026, 0.0272, 0.9036], ["Zr", 0.2483, 0.879, 0.8222], ["Hf", 0.6637, 0.0054, 0.6943], ["Hf", 0.692, 0.0033, 0.9311], ["O", 0.4334, 0.0441, 0.8429], ["O", 0.6318, 0.9074, 0.8492], ["O", 0.4821, 0.4828, 0.9614], ["O", 0.9448, 0.7386, 0.7848], ["Zr", 0.4461, 0.2694, 0.9336], ["O", 0.0084, 0.0156, 0.6641], ["O", 0.8597, 0.6877, 0.9616], ["O", 0.4996, 0.5022, 0.6644], ["Zr", 0.015, 0.8387, 0.9338], ["O", 0.2888, 0.0003, 0.7788], ["O", 0.0378, 0.209, 0.7177], ["O", 0.2925, 0.7504, 0.852], ["O", 0.1527, 0.0179, 0.8304], ["O", 0.3311, 0.6188, 0.7518]]}, "structure_after_r2scan": {"lattice_angstrom": [[9.228, 5.328, 0.0], [-9.228, 5.328, 0.0], [0.0, 0.0, 43.746]], "sites_fractional": [["Si", 0.9949, 0.4969, 0.6271], ["Si", 0.1666, 0.833, 0.6266], ["Si", 0.9995, 0.0003, 0.6264], ["Si", 0.1667, 0.3351, 0.6261], ["Si", 0.3318, 0.665, 0.6274], ["Si", 0.3326, 0.1652, 0.6261], ["Si", 0.4987, 0.5005, 0.6262], ["Si", 0.6666, 0.8342, 0.626], ["Si", 0.4989, 0.0002, 0.6262], ["Si", 0.6658, 0.333, 0.6265], ["Si", 0.831, 0.6673, 0.6265], ["Si", 0.8314, 0.1655, 0.6265], ["C", 0.1643, 0.6645, 0.6132], ["C", 0.3332, 0.0001, 0.612], ["C", 0.1672, 0.1675, 0.6122], ["C", 0.3328, 0.5003, 0.612], ["C", 0.4986, 0.8332, 0.6126], ["C", 0.4988, 0.333, 0.6123], ["C", 0.6645, 0.6671, 0.6119], ["C", 0.8329, 0.0004, 0.6121], ["C", 0.666, 0.1665, 0.6122], ["C", 0.8313, 0.5003, 0.6123], ["C", 0.9999, 0.8334, 0.6125], ["C", 0.9983, 0.3319, 0.6124], ["Si", 0.166, 0.6659, 0.5695], ["Si", 0.3334, 0.0001, 0.5689], ["Si", 0.167, 0.1669, 0.569], ["Si", 0.3333, 0.5001, 0.569], ["Si", 0.4995, 0.8331, 0.5692], ["Si", 0.4996, 0.3332, 0.569], ["Si", 0.666, 0.6667, 0.5689], ["Si", 0.8333, 0.0002, 0.569], ["Si", 0.6666, 0.1666, 0.569], ["Si", 0.833, 0.5001, 0.5692], ["Si", 1.0, 0.8332, 0.5693], ["Si", 0.9995, 0.3328, 0.5691], ["C", 0.1667, 0.5, 0.5546], ["C", 0.3333, 0.8333, 0.5546], ["C", 0.1667, 1.0, 0.5546], ["C", 0.3333, 0.3333, 0.5546], ["C", 0.5, 0.6667, 0.5546], ["C", 0.5, 0.1667, 0.5546], ["C", 0.6667, 0.5, 0.5546], ["C", 0.8333, 0.8333, 0.5546], ["C", 0.6667, 1.0, 0.5546], ["C", 0.8333, 0.3333, 0.5546], ["C", 0.0, 0.6667, 0.5546], ["C", 0.0, 0.1667, 0.5546], ["Si", 0.1667, 0.5, 0.5113], ["Si", 0.3333, 0.8333, 0.5113], ["Si", 0.1667, 1.0, 0.5113], ["Si", 0.3333, 0.3333, 0.5113], ["Si", 0.5, 0.6667, 0.5113], ["Si", 0.5, 0.1667, 0.5113], ["Si", 0.6667, 0.5, 0.5113], ["Si", 0.8333, 0.8333, 0.5113], ["Si", 0.6667, 1.0, 0.5113], ["Si", 0.8333, 0.3333, 0.5113], ["Si", 0.0, 0.6667, 0.5113], ["Si", 0.0, 0.1667, 0.5113], ["C", 0.1667, 0.6667, 0.4969], ["C", 0.3333, 0.0, 0.4969], ["C", 0.1667, 0.1667, 0.4969], ["C", 0.3333, 0.5, 0.4969], ["C", 0.5, 0.8333, 0.4969], ["C", 0.5, 0.3333, 0.4969], ["C", 0.6667, 0.6667, 0.4969], ["C", 0.8333, 0.0, 0.4969], ["C", 0.6667, 0.1667, 0.4969], ["C", 0.8333, 0.5, 0.4969], ["C", 0.0, 0.8333, 0.4969], ["C", 0.0, 0.3333, 0.4969], ["Si", 0.1667, 0.6667, 0.4538], ["Si", 0.3333, 0.0, 0.4538], ["Si", 0.1667, 0.1667, 0.4538], ["Si", 0.3333, 0.5, 0.4538], ["Si", 0.5, 0.8333, 0.4538], ["Si", 0.5, 0.3333, 0.4538], ["Si", 0.6667, 0.6667, 0.4538], ["Si", 0.8333, 0.0, 0.4538], ["Si", 0.6667, 0.1667, 0.4538], ["Si", 0.8333, 0.5, 0.4538], ["Si", 0.0, 0.8333, 0.4538], ["Si", 0.0, 0.3333, 0.4538], ["C", 1.0, 0.5, 0.4395], ["C", 0.1667, 0.8333, 0.4395], ["C", 0.0, 0.0, 0.4395], ["C", 0.1667, 0.3333, 0.4395], ["C", 0.3333, 0.6667, 0.4395], ["C", 0.3333, 0.1667, 0.4395], ["C", 0.5, 0.5, 0.4395], ["C", 0.6667, 0.8333, 0.4395], ["C", 0.5, 1.0, 0.4395], ["C", 0.6667, 0.3333, 0.4395], ["C", 0.8333, 0.6667, 0.4395], ["C", 0.8333, 0.1667, 0.4395], ["Si", 1.0, 0.5, 0.3962], ["Si", 0.1667, 0.8333, 0.3962], ["Si", 0.0, 0.0, 0.3962], ["Si", 0.1667, 0.3333, 0.3962], ["Si", 0.3333, 0.6667, 0.3962], ["Si", 0.3333, 0.1667, 0.3962], ["Si", 0.5, 0.5, 0.3962], ["Si", 0.6667, 0.8333, 0.3962], ["Si", 0.5, 1.0, 0.3962], ["Si", 0.6667, 0.3333, 0.3962], ["Si", 0.8333, 0.6667, 0.3962], ["Si", 0.8333, 0.1667, 0.3962], ["C", 0.1667, 0.6667, 0.3818], ["C", 0.3333, 0.0, 0.3818], ["C", 0.1667, 0.1667, 0.3818], ["C", 0.3333, 0.5, 0.3818], ["C", 0.5, 0.8333, 0.3818], ["C", 0.5, 0.3333, 0.3818], ["C", 0.6667, 0.6667, 0.3818], ["C", 0.8333, 0.0, 0.3818], ["C", 0.6667, 0.1667, 0.3818], ["C", 0.8333, 0.5, 0.3818], ["C", 0.0, 0.8333, 0.3818], ["C", 0.0, 0.3333, 0.3818], ["H", 0.1667, 0.6667, 0.3573], ["H", 0.3333, 0.0, 0.3573], ["H", 0.1667, 0.1667, 0.3573], ["H", 0.3333, 0.5, 0.3573], ["H", 0.5, 0.8333, 0.3573], ["H", 0.5, 0.3333, 0.3573], ["H", 0.6667, 0.6667, 0.3573], ["H", 0.8333, 0.0, 0.3573], ["H", 0.6667, 0.1667, 0.3573], ["H", 0.8333, 0.5, 0.3573], ["H", 0.0, 0.8333, 0.3573], ["H", 0.0, 0.3333, 0.3573], ["Si", 0.9975, 0.4977, 0.9995], ["Si", 0.1704, 0.8348, 0.0015], ["Si", 0.002, 0.0015, 0.0004], ["Si", 0.1678, 0.3356, 0.0006], ["Si", 0.3353, 0.6674, 0.0001], ["Si", 0.331, 0.1634, 0.0027], ["Si", 0.4991, 0.4967, 0.9991], ["Si", 0.6685, 0.8338, 0.9989], ["Si", 0.5019, 0.9979, 0.9996], ["Si", 0.6643, 0.3312, 0.9999], ["Si", 0.8367, 0.6683, 0.9985], ["Si", 0.8342, 0.1671, 0.9997], ["C", 0.1666, 0.665, 0.0138], ["C", 0.3367, 0.9991, 0.0152], ["C", 0.1657, 0.1677, 0.015], ["C", 0.3352, 0.5011, 0.0141], ["C", 0.5017, 0.8325, 0.0143], ["C", 0.4996, 0.3325, 0.0146], ["C", 0.6675, 0.6656, 0.0124], ["C", 0.8346, 0.0004, 0.0138], ["C", 0.6671, 0.1659, 0.0138], ["C", 0.8318, 0.4998, 0.0137], ["C", 0.002, 0.8346, 0.0142], ["C", 0.0, 0.333, 0.0142], ["Si", 0.1665, 0.666, 0.0574], ["Si", 0.3344, 0.9996, 0.058], ["Si", 0.1658, 0.1668, 0.0579], ["Si", 0.3338, 0.5004, 0.0574], ["Si", 0.5003, 0.8331, 0.0574], ["Si", 0.5004, 0.3337, 0.0577], ["Si", 0.6667, 0.6663, 0.0567], ["Si", 0.8335, 0.0001, 0.0573], ["Si", 0.6666, 0.1663, 0.0573], ["Si", 0.8328, 0.5, 0.0571], ["Si", 1.0, 0.8334, 0.0575], ["Si", 0.9997, 0.333, 0.0574], ["C", 0.1667, 0.5, 0.0718], ["C", 0.3333, 0.8333, 0.0718], ["C", 0.1667, 1.0, 0.0718], ["C", 0.3333, 0.3333, 0.0718], ["C", 0.5, 0.6667, 0.0718], ["C", 0.5, 0.1667, 0.0718], ["C", 0.6667, 0.5, 0.0718], ["C", 0.8333, 0.8333, 0.0718], ["C", 0.6667, 1.0, 0.0718], ["C", 0.8333, 0.3333, 0.0718], ["C", 0.0, 0.6667, 0.0718], ["C", 0.0, 0.1667, 0.0718], ["Si", 0.1667, 0.5, 0.1151], ["Si", 0.3333, 0.8333, 0.1151], ["Si", 0.1667, 1.0, 0.1151], ["Si", 0.3333, 0.3333, 0.1151], ["Si", 0.5, 0.6667, 0.1151], ["Si", 0.5, 0.1667, 0.1151], ["Si", 0.6667, 0.5, 0.1151], ["Si", 0.8333, 0.8333, 0.1151], ["Si", 0.6667, 1.0, 0.1151], ["Si", 0.8333, 0.3333, 0.1151], ["Si", 0.0, 0.6667, 0.1151], ["Si", 0.0, 0.1667, 0.1151], ["C", 0.1667, 0.6667, 0.1295], ["C", 0.3333, 0.0, 0.1295], ["C", 0.1667, 0.1667, 0.1295], ["C", 0.3333, 0.5, 0.1295], ["C", 0.5, 0.8333, 0.1295], ["C", 0.5, 0.3333, 0.1295], ["C", 0.6667, 0.6667, 0.1295], ["C", 0.8333, 0.0, 0.1295], ["C", 0.6667, 0.1667, 0.1295], ["C", 0.8333, 0.5, 0.1295], ["C", 0.0, 0.8333, 0.1295], ["C", 0.0, 0.3333, 0.1295], ["Si", 0.1667, 0.6667, 0.1727], ["Si", 0.3333, 0.0, 0.1727], ["Si", 0.1667, 0.1667, 0.1727], ["Si", 0.3333, 0.5, 0.1727], ["Si", 0.5, 0.8333, 0.1727], ["Si", 0.5, 0.3333, 0.1727], ["Si", 0.6667, 0.6667, 0.1727], ["Si", 0.8333, 0.0, 0.1727], ["Si", 0.6667, 0.1667, 0.1727], ["Si", 0.8333, 0.5, 0.1727], ["Si", 0.0, 0.8333, 0.1727], ["Si", 0.0, 0.3333, 0.1727], ["C", 1.0, 0.5, 0.1869], ["C", 0.1667, 0.8333, 0.1869], ["C", 0.0, 0.0, 0.1869], ["C", 0.1667, 0.3333, 0.1869], ["C", 0.3333, 0.6667, 0.1869], ["C", 0.3333, 0.1667, 0.1869], ["C", 0.5, 0.5, 0.1869], ["C", 0.6667, 0.8333, 0.1869], ["C", 0.5, 1.0, 0.1869], ["C", 0.6667, 0.3333, 0.1869], ["C", 0.8333, 0.6667, 0.1869], ["C", 0.8333, 0.1667, 0.1869], ["Si", 1.0, 0.5, 0.2302], ["Si", 0.1667, 0.8333, 0.2302], ["Si", 0.0, 0.0, 0.2302], ["Si", 0.1667, 0.3333, 0.2302], ["Si", 0.3333, 0.6667, 0.2302], ["Si", 0.3333, 0.1667, 0.2302], ["Si", 0.5, 0.5, 0.2302], ["Si", 0.6667, 0.8333, 0.2302], ["Si", 0.5, 1.0, 0.2302], ["Si", 0.6667, 0.3333, 0.2302], ["Si", 0.8333, 0.6667, 0.2302], ["Si", 0.8333, 0.1667, 0.2302], ["C", 0.1667, 0.6667, 0.2446], ["C", 0.3333, 0.0, 0.2446], ["C", 0.1667, 0.1667, 0.2446], ["C", 0.3333, 0.5, 0.2446], ["C", 0.5, 0.8333, 0.2446], ["C", 0.5, 0.3333, 0.2446], ["C", 0.6667, 0.6667, 0.2446], ["C", 0.8333, 0.0, 0.2446], ["C", 0.6667, 0.1667, 0.2446], ["C", 0.8333, 0.5, 0.2446], ["C", 0.0, 0.8333, 0.2446], ["C", 0.0, 0.3333, 0.2446], ["H", 0.1667, 0.6667, 0.2691], ["H", 0.3333, 0.0, 0.2691], ["H", 0.1667, 0.1667, 0.2691], ["H", 0.3333, 0.5, 0.2691], ["H", 0.5, 0.8333, 0.2691], ["H", 0.5, 0.3333, 0.2691], ["H", 0.6667, 0.6667, 0.2691], ["H", 0.8333, 0.0, 0.2691], ["H", 0.6667, 0.1667, 0.2691], ["H", 0.8333, 0.5, 0.2691], ["H", 0.0, 0.8333, 0.2691], ["H", 0.0, 0.3333, 0.2691], ["O", 0.7185, 0.1757, 0.8471], ["O", 0.4124, 0.0791, 0.9112], ["Zr", 0.453, 0.7007, 0.8646], ["Zr", 0.3179, 0.9594, 0.6964], ["O", 0.7741, 0.9219, 0.7204], ["Zr", 0.8982, 0.214, 0.8704], ["O", 0.1731, 0.3428, 0.9629], ["O", 0.5842, 0.1461, 0.787], ["O", 0.8884, 0.7424, 0.7279], ["O", 0.3302, 0.2644, 0.796], ["O", 0.5347, 0.6716, 0.7126], ["O", 0.0528, 0.2886, 0.781], ["O", 0.4757, 0.9177, 0.7203], ["O", 0.8196, 0.1603, 0.6649], ["Zr", 0.7294, 0.7203, 0.6978], ["O", 0.9811, 0.4858, 0.9626], ["O", 0.6741, 0.8451, 0.6639], ["O", 0.6645, 0.5053, 0.7179], ["O", 0.8199, 0.6728, 0.6632], ["O", 0.8691, 0.0413, 0.9064], ["Zr", 0.0713, 0.8644, 0.752], ["Hf", 0.3537, 0.5172, 0.9312], ["O", 0.7203, 0.1795, 0.9052], ["Zr", 0.1073, 0.4845, 0.7622], ["Zr", 0.8304, 0.369, 0.9311], ["O", 0.4682, 0.1749, 0.7228], ["O", 0.5135, 0.8742, 0.9061], ["O", 0.8799, 0.7785, 0.8965], ["Zr", 0.095, 0.6088, 0.876], ["O", 0.1275, 0.4749, 0.7152], ["Zr", 0.0684, 0.1801, 0.9291], ["O", 0.3202, 0.1533, 0.9659], ["O", 0.7783, 0.0235, 0.7898], ["O", 0.5041, 0.9852, 0.9617], ["O", 0.6548, 0.3265, 0.6639], ["Zr", 0.3386, 0.5341, 0.6991], ["Zr", 0.62, 0.0074, 0.8147], ["O", 0.3349, 0.6576, 0.6645], ["O", 0.6753, 0.8478, 0.9617], ["O", 0.4185, 0.5391, 0.8365], ["Zr", 0.7989, 0.5496, 0.7556], ["O", 0.1531, 0.7866, 0.909], ["Zr", 0.5161, 0.4355, 0.8223], ["Hf", 0.3555, 0.7963, 0.7561], ["O", 0.7637, 0.1616, 0.7235], ["O", 0.1756, 0.0198, 0.7166], ["Zr", 0.9329, 0.3388, 0.6982], ["O", 0.0103, 0.4139, 0.8558], ["Zr", 0.4513, 0.1887, 0.7687], ["O", 0.9082, 0.4473, 0.7441], ["O", 0.0638, 0.7597, 0.8518], ["O", 0.0077, 0.3201, 0.9118], ["Zr", 0.3374, 0.8355, 0.9306], ["Zr", 0.0236, 0.9352, 0.8645], ["Zr", 0.7107, 0.5759, 0.8897], ["O", 0.6251, 0.3661, 0.9053], ["Zr", 0.5178, 0.3436, 0.6928], ["O", 0.4851, 0.2854, 0.8518], ["Hf", 0.1503, 0.1647, 0.6915], ["O", 0.1673, 0.6712, 0.7853], ["O", 0.1809, 0.8427, 0.9639], ["O", 0.7008, 0.5758, 0.8469], ["O", 0.3327, 0.1619, 0.6649], ["O", 0.1702, 0.3375, 0.6639], ["O", 0.8953, 0.532, 0.9012], ["O", 0.4361, 0.8468, 0.7977], ["O", 0.5001, 0.001, 0.6644], ["O", 0.3337, 0.3424, 0.7111], ["Hf", 0.8748, 0.0837, 0.7497], ["O", 0.9991, 0.1121, 0.8475], ["O", 0.5262, 0.5995, 0.901], ["O", 0.0111, 0.0058, 0.9619], ["O", 0.2739, 0.6195, 0.9041], ["O", 0.1988, 0.7967, 0.7284], ["O", 0.3399, 0.6697, 0.9618], ["O", 0.6541, 0.3238, 0.9619], ["O", 0.0282, 0.0267, 0.7686], ["O", 0.9748, 0.4738, 0.6639], ["O", 0.2913, 0.3143, 0.9149], ["O", 0.6114, 0.4239, 0.7813], ["Zr", 0.1175, 0.1582, 0.8042], ["Zr", 0.5427, 0.1578, 0.8723], ["O", 0.8312, 0.1672, 0.9616], ["O", 0.1853, 0.8458, 0.6637], ["O", 0.1123, 0.0275, 0.9046], ["Zr", 0.2415, 0.849, 0.8202], ["Hf", 0.6562, 0.9908, 0.6936], ["Hf", 0.6924, 0.996, 0.9314], ["O", 0.422, 0.9971, 0.8441], ["O", 0.6201, 0.8654, 0.8477], ["O", 0.4843, 0.4802, 0.9612], ["O", 0.9391, 0.7078, 0.7821], ["Zr", 0.4442, 0.2604, 0.932], ["O", 0.0068, 0.0136, 0.6634], ["O", 0.8579, 0.6855, 0.961], ["O", 0.4971, 0.4969, 0.6641], ["Zr", 0.0188, 0.836, 0.9343], ["O", 0.2846, 0.9699, 0.7769], ["O", 0.0198, 0.2046, 0.7165], ["O", 0.2752, 0.707, 0.8486], ["O", 0.1511, 0.0001, 0.8272], ["O", 0.3231, 0.6005, 0.7498]]}, "definitions": "The barrier for holes is the channel's valence edge less the insulator's, and that for electrons is the insulator's conduction edge less the channel's. By our own rule, the glass's valence edge passes over one filled level for every 20 anions, which in oxides usually puts it 0.2 to 0.7 eV under the highest, and with nitrogen can put it further. Its conduction edge passes over up to as many empty levels that are spread over fewer than ten atoms.", "run_times": ["r²SCAN and HSE06 on the channel's crystal (8 atoms): 8 s on 16 vCPUs (Intel Xeon).", "melt, quench and vibrations of the glass with PET-MAD, 6 runs (105 atoms): 776 to 2,480 s each on 4 vCPUs (AMD EPYC, Intel Xeon).", "r²SCAN relaxation of the glass in the DFT code, 6 runs (105 atoms): 126 to 591 s each on 16 vCPUs (AMD EPYC, Intel Xeon).", "levels of the glass in the DFT code, once with HSE06 and twice with dielectric-dependent PBE0, 6 runs (105 atoms): 230 to 538 s each on 16 vCPUs (AMD EPYC, Intel Xeon).", "melt and quench of the insulator on the channel with PET-MAD, 10 runs (270 atoms): 775 to 1,828 s each on 16 vCPUs (AMD EPYC, Intel Xeon).", "r²SCAN relaxation of the stack in the DFT code, 10 runs (366 atoms): 192 to 492 s each on 16 vCPUs (AMD EPYC, Intel Xeon)."]}